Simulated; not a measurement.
{"formula": "CsAlP2S7", "space_group": "C2", "property": "band gap", "method": {"name": "HSE06, without phonons or spin–orbit coupling, but for the values that name the coupling", "program": "dft", "known_error": "In our tests on 150 semiconductors to which it gave 1 to 4 eV, HSE06 missed the measured gap by 0.3 eV on average, and was up to about 1 eV too narrow in ionic ones."}, "notes": ["HSE06's band edges were sought on its k-mesh, at points where the ground state's bands lie at or near their edges, and where its own levels pointed to a narrower gap. So a place that symmetry doesn't fix is usually taken from those bands, and is only rough.", "Coordinates of k are in the reciprocal axes of the conventional cell."], "structure": {"cell": {"a": 8.589, "b": 9.543, "c": 6.723, "beta": 97.31}, "sites": [["Cs", "2a", 0, 0, 0], ["Al", "2b", 0, 0.5884, 0.5], ["P", "4c", 0.2006, 0.239, 0.5737], ["S", "2b", 0, 0.1062, 0.5], ["S", "4c", 0.1389, 0.4125, 0.7166], ["S", "4c", 0.1596, 0.6158, 0.233], ["S", "4c", 0.1842, 0.7603, 0.6681]], "relaxed_in": "r²SCAN+rVV10", "starting_structure": "a calculated one from the Open Quantum Materials Database"}, "values": {"band_gap_eV": 3.69, "gap_type": "indirect, but nearly direct", "valence_top_at": "Γ", "conduction_bottom_at": "near k = (0.22, 0.57, −0.23)", "least_direct_gap_eV": 3.71, "least_direct_gap_at": "Γ", "band_gap_with_spin_orbit_eV": 3.69}, "ground_state": {"method": "r²SCAN+rVV10", "program": "dft", "energy_above_hull_meV_per_atom": 0, "band_gap_eV": 2.94, "magnetic_order": "none"}, "notes_on_the_results": {"notes": ["Spin–orbit coupling doesn't change the gap in r²SCAN on this structure, and so is taken not to change HSE06's."]}, "run_times": {"this_property": ["HSE06 single point with band energies (11 atoms, 42 k-points, bands at 5 k-points): 17 s on 16 vCPUs (AMD EPYC).", "r²SCAN single point, 2 runs (11 atoms): 9 s (36 k-points) and 23 s (150 k-points) on 4 vCPUs (Intel Xeon).", "r²SCAN single point with band energies (11 atoms, 36 k-points, bands at 84 k-points): 7 s on 16 vCPUs (AMD EPYC).", "r²SCAN single point with band energies, 2 runs (11 atoms, 36 k-points): 12 s (bands at 21 k-points) and 15 s (bands at 15 k-points) on 4 vCPUs (Intel Xeon).", "r²SCAN+SOC single point with band energies (11 atoms, 36 k-points, with a search for the band edges over many further k-points): 26 s on 16 vCPUs (AMD EPYC).", "Together these used 17 vCPU-minutes.", "Of these, the runs added for a study of the band edges with spin–orbit coupling (methods run: r²SCAN, r²SCAN+SOC) used 13 vCPU-minutes.", "A calculation may also rest on runs that weren't added for it."]}}